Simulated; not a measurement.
{"material": "P6₃/mmc V₂AlC(0001) on P6/mmm SrPd₅(10-10)", "family": "joints between two conductors", "design": {"substrate": "SrPd5", "film": "V2AlC", "fit": 1}, "method": "One abrupt interface between two stoichiometric slabs in vacuum, at 0 K, with the film strained to the substrate. Each crystal was relaxed beforehand in r²SCAN+rVV10 in VASP. The learned potential PET-MAD ranked its faces and endings, and with D3 chose the arrangement, and but for a ferromagnet set the film's thinning and inner displacements and each slab's far face, which DFT holds as they are. r²SCAN+rVV10 in our DFT code (PAW, 480 eV, dipole correction) relaxed up to 6 Å on each side of the interface, and the same atoms of each slab alone, for up to three pairs of endings. The values are those of the pair with the highest work of separation less what its two cuts cost in the potential.", "check_against_measurements": {"summary": "The works were compared with published values for 30 pairs. The 6 pairs of solid elements, whose values rest on estimated surface energies, were 0.27 J/m² off (root mean square), but the 24 of a metal on a carbide, nitride or boride, mostly measured as liquid drops and then raised by 28% (the median by which the solid metals' calculated surface energies exceed their liquids' measured surface tensions), were 1.3 J/m² too high on average, and their differences hardly beat predicting none (1.15 against 1.26 J/m²). The work functions of 41 faces, nearly all of elements, were 0.31 eV off, and 0.11 eV too low on average. Works between other compounds, and the distance, are unchecked. About a fifth of the library was added after this comparison: most of its magnets, ordered alloys and semimetals, every crystal of over 24 atoms, and those with Pr, Nd or a noble gas.", "properties": {"work of separation": {"bar": "missed, with an error in a change of 1.18 J/m², against a bar of 0.45 and 1.44 for predicting no change", "least_change_taken_as_resolved": "1.45 J/m²"}, "contact potential": {"bar": "missed, with an error in a change of 0.41 eV, against a bar of 0.30 and 0.82 for predicting no change", "least_change_taken_as_resolved": "0.45 eV"}}}, "known_limit": "Where a line on other endings gives only their values, their warnings weren't printed. Such an ending may have a field, charge in its bands, next to no gap or rearranged atoms, as about half of those in a test of junctions did.", "warnings": ["Nothing tests whether the two crystals would react, or whether this interface could be grown. Other faces, endings or oxygen contents can give very different values."], "substrate": {"formula": "SrPd5", "space_group": "P6/mmm", "lattice_lengths_A": [5.387, 5.387, 4.39], "face": "(10-10)", "cells_in_the_ending": 1, "outer_planes_before_relaxing": "Pd, Pd₂ at 0.8 Å, Pd at 1.6 Å", "bare_work_function_eV": 5.34}, "film": {"formula": "V2AlC", "space_group": "P6_3/mmc", "lattice_lengths_A": [2.88, 2.88, 13.097], "face": "(0001)", "cells_in_the_ending": 1, "outer_planes_before_relaxing": "V, C at 1.1 Å, V at 2.3 Å", "bare_work_function_eV": 4.84}, "fit": "13 cells of V₂AlC(0001) on 4 of SrPd₅(10-10), with [2-750] along [1-216], in 94.6 Å² and 176 atoms; the film is strained by +3.8% and −2.4% in the plane and −0.4% along its normal", "values": {"work_of_separation_J_per_m2": 4.56, "shortest_distance_across_A": 2.35, "contact_potential_eV": -0.5}, "standard_errors": {"work_of_separation_J_per_m2": 0.09, "contact_potential_eV": 0.26, "shortest_distance_across_A": 0.03}, "definitions": {"work_of_separation_J_per_m2": "The energy to part the interface into two relaxed slabs, with the film still strained.", "shortest_distance_across_A": "The shortest distance between an atom of the substrate and one of the film.", "contact_potential_eV": "The film's work function less the substrate's, on the bare faces that join.", "standard_errors": "Rough allowances for tied endings, a field in a slab or charge in r²SCAN's bands. They aren't statistical, and leave out the method's own error."}, "search": ["the learned potential PET-MAD, with D3's dispersion, relaxed 32 placings of 4 pairs of endings, and has a work of separation of 5.28 J/m² for this one", "SrPd₅ ends, before relaxing and in one cell of its face, in Pd, Pd₂ at 0.8 Å, Pd at 1.6 Å", "V₂AlC ends, before relaxing and in one cell of its face, in V, C at 1.1 Å, V at 2.3 Å"], "other_endings": ["in the same DFT with V₂AlC ending in Al, V at 2.1 Å, which ranks 0.13 J/m² behind: contact potential −1.03 eV and work of separation 4.38 J/m²", "another pair of endings ties with the first, in this ranking or in the potential's alone, so its values could have come first"], "bonding": "shortest distance across 2.35 Å (V–Pd, the film's atom first); contacts within 1.17 times their covalent radii and 0.7 Å of both atoms' shortest: V–Pd 38.1 per nm² at 2.35–3.01 Å", "structure": {"cell_A": [[8.781, 5.387, 0.0], [-8.781, 5.387, 0.0], [0.0, 0.0, 38.4]], "symbols": "Sr Pd Pd Pd Pd Pd Sr Pd Pd Pd Pd Pd Sr Pd Pd Pd Pd Pd Sr Pd Pd Pd Pd Pd Sr Pd Pd Pd Pd Pd Sr Pd Pd Pd Pd Pd Sr Pd Pd Pd Pd Pd Sr Pd Pd Pd Pd Pd Sr Pd Pd Pd Pd Pd Sr Pd Pd Pd Pd Pd Sr Pd Pd Pd Pd Pd Sr Pd Pd Pd Pd Pd Al V C V Al V C V Al V C V Al V C V Al V C V Al V C V Al V C V Al V C V Al V C V Al V C V Al V C V Al V C V Al V C V Al V C V Al V C V Al V C V Al V C V Al V C V Al V C V Al V C V Al V C V Al V C V Al V C V Al V C V Al V C V Al V C V", "substrate_atoms": 72, "positions_from_the_learned_potential_A": [[-4.39, 8.08, 6.9], [6.58, 5.39, 6.75], [-4.39, 5.39, 8.3], [-2.19, 6.73, 9.08], [-2.19, 9.42, 9.08], [-4.39, 8.08, 9.89], [4.39, 5.39, 11.42], [-2.2, 8.08, 11.41], [4.39, 2.69, 12.95], [-2.2, 9.43, 13.73], [-2.2, 6.73, 13.73], [4.36, 5.39, 14.58], [-4.41, 8.02, 15.89], [6.6, 5.39, 16.04], [-4.4, 5.32, 18.22], [-2.33, 6.75, 18.56], [6.46, 4.03, 18.33], [4.26, 2.8, 18.73], [0.0, 2.69, 6.9], [2.19, 5.39, 6.75], [0.0, 10.77, 8.3], [-6.58, 6.73, 9.08], [2.2, 4.04, 9.08], [0.0, 2.69, 9.89], [0.0, 5.39, 11.42], [2.19, 2.69, 11.41], [-0.0, 2.69, 12.95], [2.2, 4.04, 13.73], [-6.59, 6.73, 13.73], [-0.02, 5.39, 14.47], [-0.0, 2.74, 15.91], [2.08, 5.42, 16.13], [0.04, 10.7, 17.72], [-6.6, 6.67, 18.57], [2.18, 4.22, 18.57], [0.08, 2.64, 18.77], [0.0, 8.08, 6.9], [-6.59, 5.39, 6.75], [0.0, 5.39, 8.3], [2.2, 6.73, 9.08], [2.2, 9.42, 9.08], [0.0, 8.08, 9.89], [0.0, 0.0, 11.42], [2.19, 8.08, 11.41], [0.0, 8.08, 12.95], [2.2, 9.43, 13.73], [2.2, 6.73, 13.73], [-8.75, 5.38, 14.57], [0.02, 8.02, 15.92], [-6.5, 5.35, 16.15], [-0.03, 5.49, 18.43], [2.24, 6.84, 18.55], [2.18, 9.42, 18.65], [-0.13, 8.15, 18.8], [-4.39, 2.69, 6.9], [-2.2, 5.39, 6.75], [4.39, 5.39, 8.3], [-2.19, 1.35, 9.08], [-2.19, 4.04, 9.08], [-4.39, 2.69, 9.89], [-4.39, 5.39, 11.42], [-2.2, 2.69, 11.41], [-4.39, 2.69, 12.95], [-2.2, 4.04, 13.73], [6.59, 6.73, 13.73], [-4.38, 5.39, 14.49], [-4.41, 2.77, 15.9], [-2.19, 5.39, 16.17], [4.35, 5.45, 17.62], [6.7, 6.62, 18.42], [-2.1, 3.99, 18.51], [-4.23, 2.62, 18.76], [0.66, 2.52, 31.65], [-0.45, 3.77, 29.45], [1.13, 4.19, 28.33], [0.69, 2.54, 27.21], [-0.42, 3.8, 25.07], [0.67, 2.52, 22.89], [1.13, 4.17, 21.8], [-0.49, 3.86, 20.73], [-2.04, 3.35, 31.65], [-3.15, 4.6, 29.45], [-1.57, 5.02, 28.33], [-2.01, 3.36, 27.21], [-3.12, 4.63, 25.07], [-2.02, 3.35, 22.92], [-1.61, 5.03, 21.84], [-3.2, 4.61, 20.68], [7.42, 5.84, 31.65], [-2.48, 1.7, 29.45], [-0.9, 2.12, 28.33], [7.44, 5.85, 27.21], [-2.45, 1.72, 25.07], [7.43, 5.86, 22.87], [-0.89, 2.12, 21.74], [-2.49, 1.75, 20.71], [-4.74, 4.18, 31.65], [-5.86, 5.43, 29.45], [-4.27, 5.85, 28.33], [-4.72, 4.19, 27.21], [-5.83, 5.45, 25.07], [-4.7, 4.2, 22.95], [-4.28, 5.83, 21.84], [-5.84, 5.41, 20.69], [4.72, 6.67, 31.65], [3.6, 7.92, 29.45], [-3.6, 2.95, 28.33], [4.74, 6.68, 27.21], [3.63, 7.94, 25.07], [4.75, 6.64, 22.88], [-3.63, 2.96, 21.81], [3.5, 7.92, 20.82], [5.39, 3.77, 31.65], [4.28, 5.01, 29.45], [5.86, 5.43, 28.33], [5.42, 3.78, 27.21], [4.31, 5.04, 25.07], [5.41, 3.82, 22.87], [5.85, 5.44, 21.68], [4.25, 5.02, 20.53], [-7.44, 5.01, 31.65], [0.22, 0.87, 29.45], [1.81, 1.29, 28.33], [-7.42, 5.02, 27.21], [0.25, 0.9, 25.07], [-7.44, 5.06, 22.93], [1.79, 1.27, 21.77], [0.23, 0.82, 20.6], [2.01, 7.5, 31.65], [0.9, 8.74, 29.45], [2.48, 9.16, 28.33], [2.04, 7.51, 27.21], [0.93, 8.77, 25.07], [2.05, 7.47, 22.96], [2.48, 9.2, 21.9], [0.95, 8.74, 20.82], [2.69, 4.6, 31.65], [1.57, 5.84, 29.45], [3.16, 6.26, 28.33], [2.71, 4.61, 27.21], [1.6, 5.87, 25.07], [2.73, 4.59, 22.89], [3.15, 6.21, 21.77], [1.53, 5.82, 20.7], [-5.42, 7.08, 31.65], [2.25, 2.94, 29.45], [3.83, 3.36, 28.33], [-5.39, 7.09, 27.21], [2.28, 2.97, 25.07], [-5.4, 7.11, 22.91], [3.85, 3.37, 21.74], [2.25, 2.91, 20.71], [-0.69, 8.33, 31.65], [-1.8, 9.57, 29.45], [-0.22, 9.99, 28.33], [-0.66, 8.34, 27.21], [-1.77, 9.6, 25.07], [-0.67, 8.35, 22.93], [-0.22, 10.0, 21.79], [-1.77, 9.58, 20.67], [-0.01, 5.43, 31.65], [-1.13, 6.67, 29.45], [0.45, 7.09, 28.33], [0.01, 5.44, 27.21], [-1.1, 6.7, 25.07], [0.02, 5.43, 22.94], [0.46, 7.08, 21.84], [-1.1, 6.63, 20.73], [-2.71, 6.25, 31.65], [-3.83, 7.5, 29.45], [-2.25, 7.92, 28.33], [-2.69, 6.26, 27.21], [-3.8, 7.53, 25.07], [-2.68, 6.28, 22.94], [-2.21, 7.94, 21.79], [-3.78, 7.42, 20.78]], "relaxed_positions_A": [[-4.39, 8.08, 6.9], [6.58, 5.39, 6.75], [-4.39, 5.39, 8.3], [-2.19, 6.73, 9.08], [-2.19, 9.42, 9.08], [-4.39, 8.08, 9.89], [4.39, 5.39, 11.42], [-2.2, 8.08, 11.41], [4.39, 2.69, 12.95], [-2.2, 9.43, 13.73], [-2.2, 6.73, 13.73], [4.37, 5.39, 14.58], [-4.4, 8.03, 15.89], [6.62, 5.41, 16.06], [-4.37, 5.38, 18.37], [-2.29, 6.81, 18.52], [6.49, 4.09, 18.36], [4.29, 2.85, 18.71], [0.0, 2.69, 6.9], [2.19, 5.39, 6.75], [0.0, 10.77, 8.3], [-6.58, 6.73, 9.08], [2.2, 4.04, 9.08], [0.0, 2.69, 9.89], [0.0, 5.39, 11.42], [2.19, 2.69, 11.41], [0.0, 2.69, 12.95], [2.2, 4.04, 13.73], [-6.59, 6.73, 13.73], [-0.02, 5.39, 14.47], [0.01, 2.75, 15.9], [2.09, 5.43, 16.15], [0.04, 10.76, 17.8], [-6.57, 6.7, 18.57], [2.2, 4.23, 18.58], [0.08, 2.66, 18.74], [0.0, 8.08, 6.9], [-6.59, 5.39, 6.75], [0.0, 5.39, 8.3], [2.2, 6.73, 9.08], [2.2, 9.42, 9.08], [0.0, 8.08, 9.89], [0.0, 0.0, 11.42], [2.19, 8.08, 11.41], [0.0, 8.08, 12.95], [2.2, 9.43, 13.73], [2.2, 6.73, 13.73], [-8.75, 5.39, 14.54], [0.01, 8.04, 15.9], [-6.52, 5.38, 16.17], [-0.01, 5.51, 18.42], [2.24, 6.85, 18.54], [2.2, 9.45, 18.61], [-0.1, 8.18, 18.75], [-4.39, 2.69, 6.9], [-2.2, 5.39, 6.75], [4.39, 5.39, 8.3], [-2.19, 1.35, 9.08], [-2.19, 4.04, 9.08], [-4.39, 2.69, 9.89], [-4.39, 5.39, 11.42], [-2.2, 2.69, 11.41], [-4.39, 2.69, 12.95], [-2.2, 4.04, 13.73], [6.59, 6.73, 13.73], [-4.38, 5.4, 14.47], [-4.4, 2.77, 15.88], [-2.19, 5.4, 16.18], [4.37, 5.48, 17.67], [6.67, 6.69, 18.4], [-2.1, 4.04, 18.52], [-4.26, 2.68, 18.71], [0.68, 2.5, 31.67], [-0.44, 3.75, 29.47], [1.14, 4.17, 28.36], [0.7, 2.51, 27.23], [-0.41, 3.77, 25.09], [0.67, 2.5, 22.92], [1.12, 4.15, 21.82], [-0.49, 3.79, 20.77], [-2.03, 3.33, 31.67], [-3.14, 4.58, 29.47], [-1.56, 5.0, 28.36], [-2.0, 3.34, 27.23], [-3.11, 4.6, 25.09], [-2.02, 3.33, 22.94], [-1.6, 5.0, 21.84], [-3.2, 4.56, 20.72], [7.43, 5.82, 31.67], [-2.47, 1.68, 29.47], [-0.88, 2.1, 28.36], [7.45, 5.83, 27.23], [-2.44, 1.7, 25.09], [7.43, 5.83, 22.9], [-0.9, 2.08, 21.77], [-2.5, 1.7, 20.72], [-4.73, 4.16, 31.67], [-5.84, 5.41, 29.47], [-4.26, 5.83, 28.36], [-4.7, 4.17, 27.23], [-5.81, 5.43, 25.09], [-4.71, 4.17, 22.97], [-4.29, 5.79, 21.86], [-5.87, 5.37, 20.72], [4.73, 6.65, 31.67], [3.61, 7.89, 29.47], [-3.59, 2.93, 28.36], [4.75, 6.66, 27.23], [3.64, 7.92, 25.09], [4.74, 6.62, 22.91], [-3.62, 2.92, 21.83], [3.51, 7.89, 20.82], [5.4, 3.75, 31.67], [4.29, 4.99, 29.47], [5.87, 5.41, 28.36], [5.43, 3.76, 27.23], [4.32, 5.02, 25.09], [5.41, 3.77, 22.9], [5.85, 5.4, 21.72], [4.24, 4.96, 20.58], [-7.43, 4.99, 31.67], [0.24, 0.85, 29.47], [1.82, 1.27, 28.36], [-7.41, 5.0, 27.23], [0.27, 0.87, 25.09], [-7.44, 5.02, 22.95], [1.78, 1.24, 21.81], [0.22, 0.81, 20.64], [2.03, 7.48, 31.67], [0.91, 8.72, 29.47], [2.49, 9.14, 28.36], [2.05, 7.49, 27.23], [0.94, 8.75, 25.09], [2.03, 7.44, 22.98], [2.48, 9.15, 21.92], [0.93, 8.7, 20.82], [2.7, 4.57, 31.67], [1.59, 5.82, 29.47], [3.17, 6.24, 28.36], [2.73, 4.59, 27.23], [1.62, 5.85, 25.09], [2.72, 4.57, 22.91], [3.15, 6.2, 21.79], [1.53, 5.79, 20.71], [-5.4, 7.06, 31.67], [2.26, 2.92, 29.47], [3.84, 3.34, 28.36], [-5.38, 7.07, 27.23], [2.29, 2.95, 25.09], [-5.4, 7.07, 22.94], [3.84, 3.32, 21.77], [2.23, 2.87, 20.73], [-0.68, 8.3, 31.67], [-1.79, 9.55, 29.47], [-0.21, 9.97, 28.36], [-0.65, 8.32, 27.23], [-1.76, 9.58, 25.09], [-0.67, 8.31, 22.95], [-0.22, 9.97, 21.8], [-1.79, 9.52, 20.71], [-0.0, 5.4, 31.67], [-1.12, 6.65, 29.47], [0.47, 7.07, 28.36], [0.02, 5.41, 27.23], [-1.09, 6.68, 25.09], [0.02, 5.41, 22.96], [0.45, 7.05, 21.85], [-1.13, 6.61, 20.74], [-2.7, 6.23, 31.67], [-3.82, 7.48, 29.47], [-2.24, 7.9, 28.36], [-2.68, 6.24, 27.23], [-3.79, 7.5, 25.09], [-2.68, 6.24, 22.96], [-2.24, 7.89, 21.82], [-3.8, 7.37, 20.79]], "largest_force_eV_per_A": 0.046}, "run_times": ["structure search with the learned potential PET-MAD and D3 (176 atoms): 241 s on 16 vCPUs (Intel Xeon).", "r²SCAN+rVV10 relaxation of a slab in our DFT code, 5 runs (72 to 176 atoms): 42 to 425 s each on 16 vCPUs (AMD EPYC).", "r²SCAN+rVV10 single point of a slab in our DFT code, 2 runs (176 atoms): 268 to 278 s each on 60 vCPUs (AMD EPYC).", "r²SCAN+rVV10 single point of a slab in our DFT code, 3 runs (72 to 104 atoms): 40 to 98 s each on 16 vCPUs (AMD EPYC)."]}